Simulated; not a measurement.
{"formula": "Sc2ZrCu", "space_group": "P4/mmm", "property": "electric field gradients and quadrupole couplings", "method": {"name": "r²SCAN", "program": "dft", "known_error": "In our tests on 74 crystals, 83 quadrupole couplings of various elements lay typically 10% from the measured ones, and within 25% four times in five, though small ones can be far off."}, "notes": ["The gradients are for atoms at rest. Vzz is the tensor's principal value of largest size. A coupling is the size of eQVzz/h, for the isotope's tabulated quadrupole moment Q (Stone, IAEA, INDC(NDS)-0833, 2021)."], "caution": "Some of these results are doubtful; see the notes after them.", "values": {"sites": {"Sc": {"Vzz_1e21_V_per_m2": -0.87, "asymmetry": 0.0, "isotope": "45Sc", "quadrupole_coupling_size_MHz": 4.64, "highest_NQR_line_MHz": 0.995}, "Zr": {"Vzz_1e21_V_per_m2": -1.32, "asymmetry": 0.0, "isotope": "91Zr", "quadrupole_coupling_size_MHz": 5.63, "highest_NQR_line_MHz": 1.69}, "Cu": {"Vzz_1e21_V_per_m2": -1.34, "asymmetry": 0.0, "Vzz_axis": "along c", "isotope": "63Cu", "quadrupole_coupling_size_MHz": 7.11, "highest_NQR_line_MHz": 3.55}}}, "structure": {"cell": {"a": 3.19, "c": 8.022}, "sites": [["Sc", "2g", 0, 0, 0.2914], ["Zr", "1c", 0.5, 0.5, 0], ["Cu", "1d", 0.5, 0.5, 0.5]], "relaxed_in": "r²SCAN", "starting_structure": "a calculated one from the Alexandria database"}, "ground_state": {"method": "r²SCAN", "program": "dft", "energy_above_hull_meV_per_atom": 52, "magnetic_order": "none"}, "notes_on_the_results": {"notes": ["By Löwdin's projections, Cu's d orbitals hold 9.70 electrons, and dxy + dx²−y² − (dxz + dyz)/2 − dz² is −0.01, with z along the axis of Vzz. These counts move charge from anions to cations, so they compare only between sites with like neighbours, and to about 0.03 electron. A positive imbalance makes Vzz more positive, but uneven p orbitals, which aren't counted, often outweigh it.", "At Sc and Zr, a coarser mesh of k-points may change the gradient by up to a quarter, or by 0.04 × 10²¹ V/m² where it is small."]}, "run_times": {"this_property": ["r²SCAN single point with electric field gradients (4 atoms, 12,500 k-points): 15 s on 16 vCPUs (AMD EPYC).", "r²SCAN single point with electric field gradients (4 atoms, 4,536 k-points): 24 s on 4 vCPUs (AMD EPYC).", "r²SCAN single point (4 atoms, 2,560 k-points): 23 s on 4 vCPUs (AMD EPYC).", "Together these used 7.1 vCPU-minutes."]}}